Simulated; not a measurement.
{"formula": "MgAg3", "space_group": "Pm-3m", "property": "electric field gradients and quadrupole couplings", "method": {"name": "r²SCAN", "program": "dft", "known_error": "In our tests on 74 crystals, 83 quadrupole couplings of various elements lay typically 10% from the measured ones, and within 25% four times in five, though small ones can be far off."}, "notes": ["The gradients are for atoms at rest. Vzz is the tensor's principal value of largest size."], "structure": {"cell": {"a": 4.118}, "sites": [["Mg", "1a", 0, 0, 0], ["Ag", "3c", 0, 0.5, 0.5]], "relaxed_in": "r²SCAN", "starting_structure": "a calculated one from the Materials Project"}, "values": {"sites": {"Mg": {"Vzz_1e21_V_per_m2": 0.0}, "Ag": {"Vzz_1e21_V_per_m2": -3.15, "asymmetry": 0.0, "Vzz_axis": "along ⟨100⟩"}}}, "ground_state": {"method": "r²SCAN", "program": "dft", "energy_above_hull_meV_per_atom": 5, "magnetic_order": "none"}, "notes_on_the_results": {"notes": ["By Löwdin's projections, Ag's d orbitals hold 9.88 electrons, and dxy + dx²−y² − (dxz + dyz)/2 − dz² is 0.00, with z along the axis of Vzz. These counts move charge from anions to cations, so they compare only between sites with like neighbours, and to about 0.03 electron. A positive imbalance makes Vzz more positive, but uneven p orbitals, which aren't counted, often outweigh it.", "The remaining notes are on the crystal's structure and ground state.", "The crystal lies 5 meV per atom above another structure of this formula, one built by analogy with a form of MgAu₃, in space group Cmcm."]}, "run_times": {"this_property": ["r²SCAN single point with electric field gradients, 2 runs (4 atoms): 8 s (5,488 k-points) and 13 s (13,718 k-points) on 4 vCPUs (AMD EPYC).", "r²SCAN single point (4 atoms, 3,456 k-points): 6 s on 4 vCPUs (AMD EPYC).", "Together these used 1.8 vCPU-minutes."]}}